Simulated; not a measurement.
{"formula": "Rb3LiU2Te6", "space_group": "C2/m", "property": "magnetic ground state among collinear orders", "method": {"name": "r²SCAN+rVV10", "program": "dft", "known_error": "On compounds of Ce, Yb and the actinides in our tests, it told rightly whether a magnet has a net moment or is an antiferromagnet in 29 of 41, and gave moments to 30 of 43 that have no magnetic order. Its competing phases and elements may have used any of our builds. Put on one zero, their energies agreed within 0.13 meV per atom in nine of ten, but about one magnetic run in fifty ended in another state."}, "notes": ["The moments are spins alone, and a site's is that within a sphere whose radius is about 0.4 of its atom's shortest bond.", "A label such as Te1 counts that element's sites, in the structure's order.", "The values with spin–orbit coupling rest on a further run, with no atom moved and the spins started along c. All the others leave it out. A small change in an actinide's spin doesn't show that the coupling matters little.", "The polarisation is averaged over about 0.1 eV.", "A partly filled 5f shell has several states in r²SCAN, and a calculation can end in one that is up to 0.1 eV per atom above the lowest, with another gap and another ranking of the magnetic orders. In our tests, r²SCAN's volumes for metals with moments on uranium ran from 4% too small to 7% too large.", "The moments on uranium are the spins alone, without the orbital moment, which opposes the spin and is usually as large or larger. The real moments on uranium, and their order, may be quite different, and in many such metals they vanish.", "r²SCAN+rVV10 can give a metal moments that are too large, or that the real one lacks, and can choose the wrong order."], "caution": "Some of these results are doubtful; see the notes after them.", "values": {"magnetic_order": "ferromagnetic", "kind_of_order_is_decided_in_this_method": false, "net_moment_μB_per_formula_unit": 4.0, "magnetisation_T": 0.1, "site_moments_μB": {"U": 2.23, "Te1": -0.1, "Te2": -0.1}, "spin_polarisation_at_fermi_level_percent": 100, "whole_band_gap_of_the_insulating_spin_eV": 2.25, "with_spin_orbit": {"sizes_of_spin_moments_μB": {"U": 2.07}, "net_spin_moment_μB_per_formula_unit": 3.82}, "without_it_on_the_same_k_points": {"sizes_of_spin_moments_μB": {"U": 2.11}, "net_spin_moment_μB_per_formula_unit": 4.0}, "list_of_orders": [{"order": "spins opposed in half of the U–U pairs at 4.51 Å, none at 4.52 Å and all at 8.79 Å", "energy_meV_per_magnetic_atom": -40}, {"order": "spins opposed in none of the U–U pairs at 4.51 Å, all at 4.52 Å and none at 8.79 Å", "energy_meV_per_magnetic_atom": -11.8}, {"order": "spins opposed in all of the U–U pairs at 4.51 Å, all at 4.52 Å and none at 8.79 Å", "energy_meV_per_magnetic_atom": -7.3}, {"order": "spins opposed in all of the U–U pairs at 4.51 Å, all at 4.52 Å and all at 8.79 Å", "energy_meV_per_magnetic_atom": -7.3}, {"order": "parallel spins", "energy_meV_per_magnetic_atom": 0}]}, "structure": {"cell": {"a": 7.817, "b": 13.539, "c": 8.793, "beta": 107.1}, "sites": [["Rb", "2a", 0, 0, 0], ["Rb", "4g", 0, 0.3389, 0], ["Li", "2d", 0, 0.5, 0.5], ["U", "4h", 0, 0.1671, 0.5], ["Te", "4i", 0.2244, 0, 0.6978], ["Te", "8j", 0.2387, 0.3281, 0.7016]], "relaxed_in": "r²SCAN+rVV10", "starting_structure": "a calculated one from the Alexandria database"}, "ground_state": {"method": "r²SCAN+rVV10", "program": "dft", "energy_above_hull_meV_per_atom": 12}, "notes_on_the_results": {"notes": ["By their coarse meshes of k-points, the list's energies can be several meV off.", "The magnetic order is undecided, since the states that were compared may fill their orbitals differently. The values are for the one that ends lowest.", "This is the lowest state found from 13 collinear starts. The list's distances and energies, per U, are from rougher runs with fewer k-points, on the structure relaxed from parallel spins. With the two compared states relaxed and with the full k-points, the best other state lies 8.5 meV per U higher. The gap depends on the magnetic order: on the k-points of the final runs in r²SCAN+rVV10, an order with opposed spins at +8.5 meV per U has a gap of about 0.4 eV, where the given order has none. The list leaves out further states, from 0.0 up.", "The rougher runs and the final ones disagree by far more than their k-points explain, so they probably reached different fillings of the orbitals. So the differences from parallel spins in the list aren't couplings of the spins, and the order is in doubt.", "It is a half-metal, with its gap in the minority spin. DFT can miss strong correlation in the 5f bands of uranium, so the real states at the Fermi level may be quite different.", "Spin–orbit coupling takes the ground state's density of states at the Fermi level from 0.21 to 0.40 per eV per atom."]}}